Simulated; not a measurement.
{"formula": "MgInVO4", "space_group": "P4_122", "property": "effective masses", "method": {"name": "r²SCAN+U without spin–orbit coupling or phonons, as the bare bands' conductivity masses, averaged over each edge's carriers at 300 K", "program": "The DFT code and BoltzTraP2 26.3.1"}, "notes": ["A carrier's mass is the harmonic mean over directions.", "The distance to the next band is the least at one k-point, among the states within 0.1 eV of the edge.", "Spin–orbit coupling on its heavy atoms can change the masses markedly.", "The moments are held in their order, which a real crystal may have lost at 300 K. Another order, even of nearly the same energy, can halve or double a heavy mass.", "These masses can depend strongly on the U, and with the same U two codes differed by a quarter in one of our tests. Real carriers in such a crystal may hop as small polarons, which are left out.", "Coordinates of k are in the reciprocal axes of the conventional cell.", "The remaining notes are on the crystal's structure and ground state.", "In our tests on oxides, the gap in r²SCAN with a U missed measured ones by 0.5 eV on average, and was about as often too wide as too narrow.", "r²SCAN+U can choose the wrong magnetic order, or give one to a crystal that really has none."], "caution": "Some of these results are doubtful; see the notes after them.", "structure": {"cell": {"a": 6.079, "c": 8.731}, "sites": [["Mg", "4a", 0, 0.2499, 0], ["In", "4c", 0.2484, 0.2484, 0.375], ["V", "4b", 0.5, 0.2506, 0], ["O", "8d", 0.0281, 0.2583, 0.7604], ["O", "8d", 0.2572, 0.4765, 0.987]], "relaxed_in": "r²SCAN+U (U = 1 eV on V)", "starting_structure": "a calculated one from the Open Quantum Materials Database"}, "values": {"electron_mass_mₑ": 0.49, "electron_masses_by_direction_mₑ": {"in the ab plane": 0.5, "along c": 0.47}, "electron_density_of_states_mass_mₑ": 0.47, "effective_density_of_conduction_states_at_300_K_per_cm3": 8.2e+18, "conduction_bottom_at": "Γ", "distance_to_the_next_conduction_band_of_its_spin_eV": 0.28, "hole_mass_mₑ": 9.7, "hole_masses_by_direction_mₑ": {"in the ab plane": 16, "along c": 5.3}, "hole_density_of_states_mass_mₑ": 13, "effective_density_of_valence_states_at_300_K_per_cm3": 1.2e+21, "valence_top_at": "near k = (0.47, 0.22, 0)", "distance_to_the_next_valence_band_of_its_spin_eV": 0.0}, "ground_state": {"method": "r²SCAN+U", "program": "dft", "energy_above_hull_meV_per_atom": 21, "magnetic_order": "antiferromagnetic"}, "notes_on_the_results": {"notes": ["The gap of these bands, 1.28 eV, is well under HSE06's, 2.41, but HSE06 can overstate the gaps of such compounds, so either may be the nearer."], "on_the_method": {"known_error": "We have no test on magnets or on bands as narrow as its holes', whose masses depend strongly on the functional and the U, and whose real carriers often hop as small polarons."}}, "run_times": {"this_property": ["r²SCAN+U single point with band energies, 7 runs (28 atoms, 108 k-points, spin-polarised): from 27 s (bands at 1 k-point) to 3.3 min (bands at 320 k-points) on 16 vCPUs (AMD EPYC), summing to 12 min.", "BoltzTraP2, band interpolation and Boltzmann transport (28 atoms, 14 bands, 498 irreducible k-points): 13 s on 4 vCPUs (AMD EPYC).", "Together these used 3.3 vCPU-hours."]}}